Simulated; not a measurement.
{"formula": "ScTa2Pt9", "space_group": "P4/mmm", "property": "relaxed structure and formation energy", "method": {"name": "r²SCAN", "program": "our DFT code", "known_error": "On alloys and other crystals with few anions or none in our tests, it missed measured formation enthalpies by 0.05 eV per atom and volumes by 1.5% on average. Its competing phases and elements may have used any of our builds. Put on one zero, their energies agreed within 0.13 meV per atom in nine of ten, but about one magnetic run in fifty ended in another state."}, "notes": ["A learned potential took the relaxation's first steps, and DFT finished it. No distortion of lower symmetry was looked for, except any that an order of spins or orbitals brings, so the crystal may be unstable against one.", "The values with spin–orbit coupling rest on a further run, with no atom moved. All the others leave it out. In our tests on six compounds, our DFT code and VASP differed by 0.01 eV per atom on average in the coupling's effect on the formation energy.", "The hull is built from a list of measured and predicted phases of these elements, in the same method. Most of those were relaxed by a learned potential and then loosely by DFT, which in a few left the potential's cell as it was.", "In our tests the cohesive energies of 22 transition metals missed by 0.4 eV per atom on average, and a compound carries its elements' errors in proportion.", "The states at the Fermi level are averaged over about 0.1 eV.", "A label such as Pt1 counts that element's sites, in the structure's order.", "The formation energy is relative to hcp Sc (ferromagnetic in r²SCAN, unlike the real metal; the moments lower that metal by about 40 meV per Sc atom), bcc Ta and fcc Pt.", "Our list of phases has no other structure of this formula, so none was compared."], "structure": {"cell": {"a": 3.967, "c": 11.969}, "sites": [["Sc", "1a", 0, 0, 0], ["Ta", "2g", 0, 0, 0.3294], ["Pt", "1c", 0.5, 0.5, 0], ["Pt", "2e", 0, 0.5, 0.5], ["Pt", "2h", 0.5, 0.5, 0.337], ["Pt", "4i", 0, 0.5, 0.1715]], "relaxed_in": "r²SCAN", "before_relaxation": {"source": "a calculated one from the Alexandria database", "space_group": "P4/mmm", "cell": {"a": 3.998, "c": 12.049}, "sites": [["Sc", "1a", 0, 0, 0], ["Ta", "2g", 0, 0, 0.3295], ["Pt", "1c", 0.5, 0.5, 0], ["Pt", "2e", 0, 0.5, 0.5], ["Pt", "2h", 0.5, 0.5, 0.3366], ["Pt", "4i", 0, 0.5, 0.1714]]}}, "values": {"formation_energy_eV_per_atom": -0.828, "energy_above_hull_meV_per_atom": 68, "cohesive_energy_eV_per_atom": 6.75, "band_gap_eV": 0.0, "states_at_fermi_level_per_eV_per_atom": 0.59, "unenhanced_sommerfeld_coefficient_mJ_per_K2_per_mol_of_atoms": 1.39, "density_g_per_cm3": 19.06, "volume_Å3_per_atom": 15.7, "magnetic_order": "none", "formation_energy_with_spin_orbit_eV_per_atom": -0.809, "band_gap_with_spin_orbit_eV": 0.0, "states_at_fermi_level_with_spin_orbit_per_eV_per_atom": 0.55, "dimensions_of_bonding": 3, "is_polar": false, "nearest_neighbours_Å": {"Ta–Pt": 2.74, "Pt–Pt": 2.78, "Sc–Pt": 2.81}, "neighbours": {"Sc": "12 Pt (4 at 2.81 and 8 at 2.85 Å) [cuboctahedron]", "Ta": "12 Pt (4 at 2.74, 4 at 2.81 and 4 at 2.85 Å) [cuboctahedron]", "Pt1": "4 Sc at 2.81 Å and 8 Pt at 2.85 Å [cuboctahedron]", "Pt2": "8 Pt (4 at 2.78 and 4 at 2.81 Å) and 4 Ta at 2.85 Å [cuboctahedron]", "Pt3": "8 Pt (4 at 2.78 and 4 at 2.80 Å) and 4 Ta at 2.81 Å [cuboctahedron]", "Pt4": "2 Ta at 2.74 Å, 8 Pt (2 at 2.80, 4 at 2.81 and 2 at 2.85 Å) and 2 Sc at 2.85 Å [cuboctahedron]"}, "shortest_distances_of_other_pairs_Å": {"Sc–Ta": 3.94, "Sc–Sc": 3.97, "Ta–Ta": 3.97}, "lowest_mixture_of_other_formulas": [{"formula": "TaPt3", "space_group": "P2_1/m", "share_of_atoms": 0.5, "formation_energy_eV_per_atom": -0.769, "structure_is_from": "the Materials Project"}, {"formula": "Sc2TaPt9", "space_group": "P4/mmm", "share_of_atoms": 0.5, "formation_energy_eV_per_atom": -1.023, "structure_is_from": "Alexandria"}], "energy_above_that_mixture_meV_per_atom": 68}, "notes_on_the_results": {"notes": ["No lower state came from starting with parallel or opposed spins."]}, "run_times": {"relaxation_and_ground_state": ["The learned potential PET-MAD, first guess at the structure, which DFT may not use (12 atoms): 12 s on 4 vCPUs (AMD EPYC).", "Our DFT code, r²SCAN single point, 10 runs (12 atoms): from 6 s (50 k-points, spin-polarised) to 16 s (243 k-points, spin-polarised, light settings) on 4 vCPUs (AMD EPYC), summing to 90 s.", "Our DFT code, r²SCAN single point, 4 runs (24 atoms, spin-polarised, light settings): from 9 s (100 k-points) to 35 s (98 k-points) on 16 vCPUs, summing to 73 s.", "Our DFT code, r²SCAN relaxation (12 atoms, 196 k-points, 5 steps): 7 s on 16 vCPUs (AMD EPYC).", "Our DFT code, r²SCAN single point with band energies (12 atoms, 256 k-points, bands at 126 k-points): 10 s on 16 vCPUs (AMD EPYC).", "Our DFT code, r²SCAN single point with density of states (12 atoms, 150 k-points, 1,200-point k-mesh for the density of states): 10 s on 16 vCPUs (AMD EPYC).", "Our DFT code, r²SCAN+SOC single point with density of states (12 atoms, 150 k-points, 1,200-point k-mesh for the density of states): 26 s on 16 vCPUs (Intel Xeon).", "Together these used 40 vCPU-minutes."]}}